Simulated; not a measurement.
{"formula": "La2Zn2O5", "space_group": "Pnma", "property": "infrared spectrum", "method": {"name": "r²SCAN, from the harmonic vibrations at Γ and the Born charges", "program": "dft", "known_error": "In our tests of r²SCAN on 200 measured infrared and Raman lines of 41 crystals, half of the frequencies were within 1.6% and nine in ten within 7%, soft ones worst, but no intensity was compared with a measurement."}, "notes": ["By symmetry, the optical modes are 13Ag + 11B1g + 13B2g + 11B3g, seen in Raman spectra alone; 15B1u + 13B2u + 15B3u, seen in infrared spectra alone; and 14Au, seen in neither.", "Only a few kinds of bond are examined in naming a mode's motion, so it may also stretch others.", "The lines are at their harmonic, transverse frequencies. Stability away from Γ wasn't calculated. Intensities are areas, averaged over directions and for a mole of the formula as it's written. A relative one has the largest as 100, and is null where symmetry forbids the line. Brackets give the direction of the field that is absorbed. Only the main shares of the kinetic energy are given.", "The remaining notes are on the crystal's structure and ground state.", "The gap of an oxide of Zn, Cd, In or tetravalent Sn in r²SCAN is often half the real one."], "structure": {"cell": {"a": 5.545, "b": 15.868, "c": 5.682}, "sites": [["La", "8d", 0.0288, 0.1133, 0.4882], ["Zn", "4a", 0, 0, 0], ["Zn", "4c", 0.0439, 0.25, 0.9487], ["O", "4c", 0.399, 0.25, 0.8775], ["O", "8d", 0.0353, 0.6415, 0.9189], ["O", "8d", 0.2143, 0.5174, 0.2878]], "relaxed_in": "r²SCAN", "starting_structure": "a calculated one from the Alexandria database"}, "values": {"infrared_active_lines": 43, "strongest_line_cm-1": 313, "its_intensity_km_per_mol": 959, "total_intensity_km_per_mol": 7089, "highest_polar_longitudinal_frequency_cm-1": 593, "lines": [{"frequency_cm-1": 43, "symmetry": "B2u (∥ b)", "relative_intensity": 0, "raman_active": false, "kinetic_energy": "La 72%, Zn 16%"}, {"frequency_cm-1": 45, "symmetry": "Au", "relative_intensity": null, "raman_active": false, "kinetic_energy": "La 70%, O 16%"}, {"frequency_cm-1": 55, "symmetry": "B2g", "relative_intensity": null, "raman_active": true, "kinetic_energy": "La 69%, Zn 22%"}, {"frequency_cm-1": 57, "symmetry": "Ag", "relative_intensity": null, "raman_active": true, "kinetic_energy": "La 79%"}, {"frequency_cm-1": 61, "symmetry": "Au", "relative_intensity": null, "raman_active": false, "kinetic_energy": "La 88%"}, {"frequency_cm-1": 63, "symmetry": "B1g", "relative_intensity": null, "raman_active": true, "kinetic_energy": "La 84%, O 15%"}, {"frequency_cm-1": 80, "symmetry": "B3g", "relative_intensity": null, "raman_active": true, "kinetic_energy": "La 95%"}, {"frequency_cm-1": 85, "symmetry": "B1u (∥ c)", "relative_intensity": 4, "raman_active": false, "kinetic_energy": "La 77%"}, {"frequency_cm-1": 87, "symmetry": "B3u (∥ a)", "relative_intensity": 9, "raman_active": false, "kinetic_energy": "La 56%, Zn 30%"}, {"frequency_cm-1": 90, "symmetry": "Au", "relative_intensity": null, "raman_active": false, "kinetic_energy": "Zn 69%, La 20%", "motion": "stretches Zn–O"}, {"frequency_cm-1": 90, "symmetry": "Ag", "relative_intensity": null, "raman_active": true, "kinetic_energy": "Zn 41%, La 36%, O 23%"}, {"frequency_cm-1": 99, "symmetry": "B1u (∥ c)", "relative_intensity": 4, "raman_active": false, "kinetic_energy": "Zn 64%, La 31%"}, {"frequency_cm-1": 100, "symmetry": "B2u (∥ b)", "relative_intensity": 7, "raman_active": false, "kinetic_energy": "Zn 70%, La 23%"}, {"frequency_cm-1": 101, "symmetry": "B3u (∥ a)", "relative_intensity": 5, "raman_active": false, "kinetic_energy": "Zn 84%"}, {"frequency_cm-1": 102, "symmetry": "B1g", "relative_intensity": null, "raman_active": true, "kinetic_energy": "La 58%, O 26%, Zn 16%"}, {"frequency_cm-1": 113, "symmetry": "B3u (∥ a)", "relative_intensity": 2, "raman_active": false, "kinetic_energy": "La 50%, Zn 36%"}, {"frequency_cm-1": 119, "symmetry": "B2g", "relative_intensity": null, "raman_active": true, "kinetic_energy": "La 74%, Zn 22%"}, {"frequency_cm-1": 119, "symmetry": "Ag", "relative_intensity": null, "raman_active": true, "kinetic_energy": "Zn 43%, La 36%, O 21%"}, {"frequency_cm-1": 121, "symmetry": "B2u (∥ b)", "relative_intensity": 0, "raman_active": false, "kinetic_energy": "La 61%, Zn 26%"}, {"frequency_cm-1": 121, "symmetry": "B1u (∥ c)", "relative_intensity": 0, "raman_active": false, "kinetic_energy": "Zn 55%, La 41%"}, {"frequency_cm-1": 128, "symmetry": "Au", "relative_intensity": null, "raman_active": false, "kinetic_energy": "La 64%, Zn 34%"}, {"frequency_cm-1": 130, "symmetry": "B3g", "relative_intensity": null, "raman_active": true, "kinetic_energy": "La 89%"}, {"frequency_cm-1": 133, "symmetry": "B3u (∥ a)", "relative_intensity": 0, "raman_active": false, "kinetic_energy": "Zn 52%, La 41%"}, {"frequency_cm-1": 134, "symmetry": "B3g", "relative_intensity": null, "raman_active": true, "kinetic_energy": "La 97%"}, {"frequency_cm-1": 136, "symmetry": "B2g", "relative_intensity": null, "raman_active": true, "kinetic_energy": "La 51%, Zn 41%"}, {"frequency_cm-1": 138, "symmetry": "B1g", "relative_intensity": null, "raman_active": true, "kinetic_energy": "La 91%"}, {"frequency_cm-1": 143, "symmetry": "B1u (∥ c)", "relative_intensity": 2, "raman_active": false, "kinetic_energy": "Zn 72%"}, {"frequency_cm-1": 147, "symmetry": "Ag", "relative_intensity": null, "raman_active": true, "kinetic_energy": "La 42%, O 40%, Zn 18%"}, {"frequency_cm-1": 156, "symmetry": "B3g", "relative_intensity": null, "raman_active": true, "kinetic_energy": "Zn 56%, O 33%"}, {"frequency_cm-1": 156, "symmetry": "B2g", "relative_intensity": null, "raman_active": true, "kinetic_energy": "La 59%, Zn 34%"}, {"frequency_cm-1": 156, "symmetry": "Au", "relative_intensity": null, "raman_active": false, "kinetic_energy": "Zn 55%, La 28%, O 18%"}, {"frequency_cm-1": 160, "symmetry": "B1g", "relative_intensity": null, "raman_active": true, "kinetic_energy": "O 59%, Zn 32%"}, {"frequency_cm-1": 161, "symmetry": "B1u (∥ c)", "relative_intensity": 23, "raman_active": false, "kinetic_energy": "Zn 52%, La 36%"}, {"frequency_cm-1": 161, "symmetry": "B3u (∥ a)", "relative_intensity": 30, "raman_active": false, "kinetic_energy": "Zn 58%, La 22%, O 20%"}, {"frequency_cm-1": 164, "symmetry": "Au", "relative_intensity": null, "raman_active": false, "kinetic_energy": "Zn 73%, O 24%"}, {"frequency_cm-1": 164, "symmetry": "B2u (∥ b)", "relative_intensity": 14, "raman_active": false, "kinetic_energy": "Zn 41%, La 36%, O 23%"}, {"frequency_cm-1": 176, "symmetry": "B2u (∥ b)", "relative_intensity": 33, "raman_active": false, "kinetic_energy": "Zn 57%, La 24%, O 19%"}, {"frequency_cm-1": 187, "symmetry": "Ag", "relative_intensity": null, "raman_active": true, "kinetic_energy": "O 43%, La 41%, Zn 16%"}, {"frequency_cm-1": 190, "symmetry": "B1u (∥ c)", "relative_intensity": 0, "raman_active": false, "kinetic_energy": "Zn 63%, La 20%, O 17%"}, {"frequency_cm-1": 193, "symmetry": "B3u (∥ a)", "relative_intensity": 3, "raman_active": false, "kinetic_energy": "Zn 66%, La 28%"}, {"frequency_cm-1": 194, "symmetry": "B2g", "relative_intensity": null, "raman_active": true, "kinetic_energy": "Zn 43%, La 36%, O 20%"}, {"frequency_cm-1": 201, "symmetry": "Ag", "relative_intensity": null, "raman_active": true, "kinetic_energy": "Zn 44%, La 33%, O 23%"}, {"frequency_cm-1": 202, "symmetry": "B1g", "relative_intensity": null, "raman_active": true, "kinetic_energy": "O 38%, La 33%, Zn 30%"}, {"frequency_cm-1": 211, "symmetry": "B2u (∥ b)", "relative_intensity": 0, "raman_active": false, "kinetic_energy": "O 73%, Zn 26%"}, {"frequency_cm-1": 217, "symmetry": "B3u (∥ a)", "relative_intensity": 76, "raman_active": false, "kinetic_energy": "O 77%, Zn 22%"}, {"frequency_cm-1": 217, "symmetry": "Au", "relative_intensity": null, "raman_active": false, "kinetic_energy": "O 76%, Zn 18%"}, {"frequency_cm-1": 219, "symmetry": "B3g", "relative_intensity": null, "raman_active": true, "kinetic_energy": "O 93%"}, {"frequency_cm-1": 221, "symmetry": "B1g", "relative_intensity": null, "raman_active": true, "kinetic_energy": "O 94%"}, {"frequency_cm-1": 224, "symmetry": "Ag", "relative_intensity": null, "raman_active": true, "kinetic_energy": "O 86%"}, {"frequency_cm-1": 225, "symmetry": "B1u (∥ c)", "relative_intensity": 32, "raman_active": false, "kinetic_energy": "O 61%, Zn 38%"}, {"frequency_cm-1": 231, "symmetry": "B2g", "relative_intensity": null, "raman_active": true, "kinetic_energy": "O 78%, Zn 16%"}, {"frequency_cm-1": 251, "symmetry": "B2u (∥ b)", "relative_intensity": 51, "raman_active": false, "kinetic_energy": "Zn 50%, O 48%"}, {"frequency_cm-1": 253, "symmetry": "B2g", "relative_intensity": null, "raman_active": true, "kinetic_energy": "O 97%"}, {"frequency_cm-1": 257, "symmetry": "B3g", "relative_intensity": null, "raman_active": true, "kinetic_energy": "O 79%, Zn 20%"}, {"frequency_cm-1": 258, "symmetry": "B3u (∥ a)", "relative_intensity": 4, "raman_active": false, "kinetic_energy": "Zn 63%, O 20%, La 16%"}, {"frequency_cm-1": 260, "symmetry": "B1u (∥ c)", "relative_intensity": 24, "raman_active": false, "kinetic_energy": "O 74%, Zn 23%"}, {"frequency_cm-1": 260, "symmetry": "Au", "relative_intensity": null, "raman_active": false, "kinetic_energy": "O 49%, Zn 44%"}, {"frequency_cm-1": 263, "symmetry": "B2u (∥ b)", "relative_intensity": 18, "raman_active": false, "kinetic_energy": "Zn 45%, O 38%, La 16%"}, {"frequency_cm-1": 267, "symmetry": "B1u (∥ c)", "relative_intensity": 74, "raman_active": false, "kinetic_energy": "O 66%, Zn 25%"}, {"frequency_cm-1": 270, "symmetry": "Au", "relative_intensity": null, "raman_active": false, "kinetic_energy": "O 51%, Zn 44%"}, {"frequency_cm-1": 272, "symmetry": "B3u (∥ a)", "relative_intensity": 28, "raman_active": false, "kinetic_energy": "O 77%, Zn 20%"}, {"frequency_cm-1": 273, "symmetry": "Au", "relative_intensity": null, "raman_active": false, "kinetic_energy": "O 74%, Zn 20%"}, {"frequency_cm-1": 277, "symmetry": "B1u (∥ c)", "relative_intensity": 48, "raman_active": false, "kinetic_energy": "O 52%, Zn 41%"}, {"frequency_cm-1": 280, "symmetry": "Ag", "relative_intensity": null, "raman_active": true, "kinetic_energy": "O 76%"}, {"frequency_cm-1": 285, "symmetry": "B3u (∥ a)", "relative_intensity": 21, "raman_active": false, "kinetic_energy": "O 73%, Zn 20%"}, {"frequency_cm-1": 292, "symmetry": "Ag", "relative_intensity": null, "raman_active": true, "kinetic_energy": "O 95%", "motion": "stretches Zn–O"}, {"frequency_cm-1": 294, "symmetry": "B1g", "relative_intensity": null, "raman_active": true, "kinetic_energy": "O 91%", "motion": "stretches Zn–O"}, {"frequency_cm-1": 297, "symmetry": "B2u (∥ b)", "relative_intensity": 13, "raman_active": false, "kinetic_energy": "O 85%"}, {"frequency_cm-1": 301, "symmetry": "B2g", "relative_intensity": null, "raman_active": true, "kinetic_energy": "O 87%"}, {"frequency_cm-1": 310, "symmetry": "B1u (∥ c)", "relative_intensity": 1, "raman_active": false, "kinetic_energy": "O 86%"}, {"frequency_cm-1": 311, "symmetry": "B1g", "relative_intensity": null, "raman_active": true, "kinetic_energy": "O 97%"}, {"frequency_cm-1": 313, "symmetry": "B2u (∥ b)", "relative_intensity": 100, "raman_active": false, "kinetic_energy": "O 86%"}, {"frequency_cm-1": 319, "symmetry": "Ag", "relative_intensity": null, "raman_active": true, "kinetic_energy": "O 96%", "motion": "stretches Zn–O"}, {"frequency_cm-1": 322, "symmetry": "B1g", "relative_intensity": null, "raman_active": true, "kinetic_energy": "O 89%", "motion": "stretches Zn–O"}, {"frequency_cm-1": 329, "symmetry": "B3u (∥ a)", "relative_intensity": 34, "raman_active": false, "kinetic_energy": "O 92%", "motion": "stretches Zn–O"}, {"frequency_cm-1": 330, "symmetry": "B3g", "relative_intensity": null, "raman_active": true, "kinetic_energy": "O 98%"}, {"frequency_cm-1": 339, "symmetry": "Ag", "relative_intensity": null, "raman_active": true, "kinetic_energy": "O 94%"}, {"frequency_cm-1": 346, "symmetry": "B3g", "relative_intensity": null, "raman_active": true, "kinetic_energy": "O 97%"}, {"frequency_cm-1": 348, "symmetry": "Au", "relative_intensity": null, "raman_active": false, "kinetic_energy": "O 95%"}, {"frequency_cm-1": 354, "symmetry": "B2g", "relative_intensity": null, "raman_active": true, "kinetic_energy": "O 97%"}, {"frequency_cm-1": 399, "symmetry": "Au", "relative_intensity": null, "raman_active": false, "kinetic_energy": "O 98%"}, {"frequency_cm-1": 400, "symmetry": "B1u (∥ c)", "relative_intensity": 5, "raman_active": false, "kinetic_energy": "O 95%"}, {"frequency_cm-1": 432, "symmetry": "B2g", "relative_intensity": null, "raman_active": true, "kinetic_energy": "O 95%", "motion": "stretches Zn–O"}, {"frequency_cm-1": 432, "symmetry": "B3u (∥ a)", "relative_intensity": 4, "raman_active": false, "kinetic_energy": "O 96%", "motion": "stretches Zn–O"}, {"frequency_cm-1": 432, "symmetry": "Ag", "relative_intensity": null, "raman_active": true, "kinetic_energy": "O 96%", "motion": "stretches Zn–O"}, {"frequency_cm-1": 448, "symmetry": "B1u (∥ c)", "relative_intensity": 22, "raman_active": false, "kinetic_energy": "O 95%", "motion": "stretches Zn–O"}, {"frequency_cm-1": 455, "symmetry": "B1g", "relative_intensity": null, "raman_active": true, "kinetic_energy": "O 98%"}, {"frequency_cm-1": 458, "symmetry": "B2u (∥ b)", "relative_intensity": 2, "raman_active": false, "kinetic_energy": "O 98%"}, {"frequency_cm-1": 469, "symmetry": "B3g", "relative_intensity": null, "raman_active": true, "kinetic_energy": "O 93%", "motion": "stretches Zn–O"}, {"frequency_cm-1": 481, "symmetry": "B2g", "relative_intensity": null, "raman_active": true, "kinetic_energy": "O 99%"}, {"frequency_cm-1": 489, "symmetry": "B3u (∥ a)", "relative_intensity": 0, "raman_active": false, "kinetic_energy": "O 91%"}, {"frequency_cm-1": 494, "symmetry": "Au", "relative_intensity": null, "raman_active": false, "kinetic_energy": "O 86%", "motion": "stretches Zn–O"}, {"frequency_cm-1": 496, "symmetry": "B3g", "relative_intensity": null, "raman_active": true, "kinetic_energy": "O 94%", "motion": "stretches Zn–O"}, {"frequency_cm-1": 516, "symmetry": "B2u (∥ b)", "relative_intensity": 0, "raman_active": false, "kinetic_energy": "O 93%", "motion": "stretches Zn–O"}, {"frequency_cm-1": 517, "symmetry": "B3u (∥ a)", "relative_intensity": 12, "raman_active": false, "kinetic_energy": "O 93%", "motion": "stretches Zn–O"}, {"frequency_cm-1": 538, "symmetry": "B2u (∥ b)", "relative_intensity": 18, "raman_active": false, "kinetic_energy": "O 88%", "motion": "stretches Zn–O"}, {"frequency_cm-1": 542, "symmetry": "B1u (∥ c)", "relative_intensity": 10, "raman_active": false, "kinetic_energy": "O 96%", "motion": "stretches Zn–O"}, {"frequency_cm-1": 549, "symmetry": "Au", "relative_intensity": null, "raman_active": false, "kinetic_energy": "O 95%", "motion": "stretches Zn–O"}, {"frequency_cm-1": 554, "symmetry": "B2g", "relative_intensity": null, "raman_active": true, "kinetic_energy": "O 100%", "motion": "stretches Zn–O"}, {"frequency_cm-1": 559, "symmetry": "B3u (∥ a)", "relative_intensity": 1, "raman_active": false, "kinetic_energy": "O 95%", "motion": "stretches Zn–O"}, {"frequency_cm-1": 561, "symmetry": "Ag", "relative_intensity": null, "raman_active": true, "kinetic_energy": "O 96%", "motion": "stretches Zn–O"}, {"frequency_cm-1": 562, "symmetry": "B1u (∥ c)", "relative_intensity": 0, "raman_active": false, "kinetic_energy": "O 99%", "motion": "stretches Zn–O"}, {"frequency_cm-1": 594, "symmetry": "B1g", "relative_intensity": null, "raman_active": true, "kinetic_energy": "O 85%", "motion": "stretches Zn–O"}, {"frequency_cm-1": 612, "symmetry": "B2g", "relative_intensity": null, "raman_active": true, "kinetic_energy": "O 100%", "motion": "stretches Zn–O"}, {"frequency_cm-1": 613, "symmetry": "B3g", "relative_intensity": null, "raman_active": true, "kinetic_energy": "O 99%", "motion": "stretches Zn–O"}]}, "ground_state": {"method": "r²SCAN", "program": "dft", "energy_above_hull_meV_per_atom": 52, "magnetic_order": "none"}, "notes_on_the_results": {"notes": ["The Born charges, as means over directions and each element's atoms, are 4.20 for La, 2.11 for Zn and −2.52 for O. A line's dipole needn't follow from the mean Born charges, since their principal values run from −3.29 to −1.94 for O."]}, "run_times": {"this_property": ["r²SCAN DFPT Γ-point phonons, permittivity and Born charges with their ground state (36 atoms, 32 k-points, further k-points of its own for the field's response): 10 s on one H100 GPU."]}}